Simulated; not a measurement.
{"formula": "Y2Au3Zn9", "space_group": "Cmcm", "property": "electric field gradients and quadrupole couplings", "method": {"name": "r²SCAN", "program": "dft", "known_error": "These runs use's own PAW data, which differ from the ground state's."}, "notes": ["The gradients are for atoms at rest. Vzz is the tensor's principal value of largest size. A coupling is the size of eQVzz/h, for the isotope's tabulated quadrupole moment Q (Stone, IAEA, INDC(NDS)-0833, 2021). A site's number counts its element's sites in the structure's order.", "Spin–orbit coupling is left out, which can move the gradients at and beside Au. In our tests it moved some heavy elements' by next to nothing, and Bi's in Bi₂Se₃ by over half.", "At Y, Zn1, Zn2, Zn3 and Zn4, a coarser mesh of k-points may change the gradient by up to a quarter, or by 0.04 × 10²¹ V/m² where it is small."], "caution": "Some of these results are doubtful; see the notes after them.", "values": {"sites": {"Y": {"Vzz_1e21_V_per_m2": -0.85, "asymmetry": 0.2}, "Au1": {"Vzz_1e21_V_per_m2": -10.6, "asymmetry": 0.72, "Vzz_axis": "at 16° to its shortest bond (to Zn)", "isotope": "197Au", "quadrupole_coupling_size_MHz": 141, "highest_NQR_line_MHz": 76.2}, "Au2": {"Vzz_1e21_V_per_m2": -7.06, "asymmetry": 0.51, "Vzz_axis": "at 82° to its shortest bond (to Zn)", "isotope": "197Au", "quadrupole_coupling_size_MHz": 93.4, "highest_NQR_line_MHz": 48.7}, "Zn1": {"Vzz_1e21_V_per_m2": -2.11, "asymmetry": 0.38, "isotope": "67Zn", "quadrupole_coupling_size_MHz": 6.23, "highest_NQR_line_MHz": 1.82}, "Zn2": {"Vzz_1e21_V_per_m2": 4.75, "asymmetry": 0.03, "isotope": "67Zn", "quadrupole_coupling_size_MHz": 14.0, "highest_NQR_line_MHz": 4.2}, "Zn3": {"Vzz_1e21_V_per_m2": 1.9, "asymmetry": 0.89, "isotope": "67Zn", "quadrupole_coupling_size_MHz": 5.61, "highest_NQR_line_MHz": 1.51}, "Zn4": {"Vzz_1e21_V_per_m2": 2.51, "asymmetry": 0.45, "isotope": "67Zn", "quadrupole_coupling_size_MHz": 7.39, "highest_NQR_line_MHz": 2.14}}}, "structure": {"cell": {"a": 12.986, "b": 7.886, "c": 9.241}, "sites": [["Y", "8g", 0.1565, 0.1559, 0.25], ["Au", "4a", 0, 0, 0], ["Au", "8e", 0.3126, 0, 0], ["Zn", "4c", 0, 0.8477, 0.25], ["Zn", "8f", 0, 0.3395, 0.0481], ["Zn", "8g", 0.0986, 0.5453, 0.25], ["Zn", "16h", 0.1613, 0.1856, 0.5939]], "relaxed_in": "r²SCAN", "starting_structure": "a calculated one from the Alexandria database"}, "ground_state": {"method": "r²SCAN", "program": "dft", "energy_above_hull_meV_per_atom": 19, "magnetic_order": "none"}, "notes_on_the_results": {"notes": ["By Löwdin's projections in the DFT code, Au1's d orbitals hold 9.70 electrons, and dxy + dx²−y² − (dxz + dyz)/2 − dz² is +0.01, with z along the axis of Vzz; Au2's d orbitals hold 9.72 electrons, and dxy + dx²−y² − (dxz + dyz)/2 − dz² is 0.00, with z along the axis of Vzz. These counts move charge from anions to cations, so they compare only between sites with like neighbours, and to about 0.03 electron. A positive imbalance makes Vzz more positive, but uneven p orbitals, which aren't counted, often outweigh it.", "The gradient at Au1 and Au2 is less sure than the known error says. Those of linear gold(I) were 11 to 38% too small, and those of square-planar gold(III) up to 1.9 mm/s off, most of all where the measured one is near zero.", "Where the asymmetry is near 1, Vzz's sign and axis say little."]}, "run_times": {"this_property": ["r²SCAN single point with electric field gradients (28 atoms, 240 k-points): 57 s on 4 vCPUs (Intel Xeon).", "r²SCAN single point with electric field gradients on a coarser k-mesh as a check (28 atoms, 128 k-points): 2.1 min on 4 vCPUs (Intel Xeon).", "r²SCAN single point (28 atoms, 192 k-points): 34 s on 16 vCPUs (AMD EPYC).", "Together these used 21 vCPU-minutes."]}}